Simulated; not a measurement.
{"formula": "Cu3AsO4", "space_group": "P-43m", "property": "surface energy and work function", "of": {"face": "(1 1 1)", "terminations": ["half a plane of O, with 3 O at 0.35 Å beneath it as cut", "half a plane of O, with Cu3As at 1.72 Å beneath it as cut"]}, "method": {"name": "r²SCAN on a slab", "program": "dft", "known_error": "In our r²SCAN tests, work functions were 0.2 eV too low on average and up to 0.7 (37 faces of 16 crystals), and five elements' mean surface energies within 21% of measurement; compounds' are untested."}, "notes": ["The surface stress is rough: in our test on one face of a metal, it went from 0.8 to 1.9 N/m with the mesh and the thickness.", "The cut leaves half of one plane on each side, and a face that ends in a whole plane can have very different values.", "The cut breaks 12.4 Cu–O (2.08 Å) and 1.4 As–O (1.72 Å) bonds per nm², for the two new faces together.", "The slab's two sides differ, so its energy and stress are their means, and any pair of numbers is in the order of the terminations.", "The slab is bare and stoichiometric. A learned potential (PET-OMat) chose its cut and starting positions, from which r²SCAN relaxed it, with its middle held. A reconstruction may have been missed, and no other thickness was tried.", "The remaining notes are on the crystal's structure and ground state.", "r²SCAN binds monovalent Cu in oxides too weakly against divalent Cu and the metal, by about 0.1 eV for each Cu atom in our test against measurement. So it makes Cu₂O unstable against CuO and Cu, though the real one is stable.", "r²SCAN puts Cu's and Ag's filled d levels too high, so such a compound's gap is typically 0.8 to 1.5 eV too narrow, and can close."], "caution": "Some of these results are doubtful; see the notes after them.", "structure": {"cell": {"a": 4.577}, "sites": [["Cu", "3c", 0, 0.5, 0.5], ["As", "1a", 0, 0, 0], ["O", "4e", 0.2167, 0.2167, 0.2167]], "relaxed_in": "r²SCAN", "starting_structure": "a calculated one from the Open Quantum Materials Database", "slab": {"atoms": 64, "thickness_A": 10.6, "surface_cell": {"a": 6.47, "b": 11.21, "gamma": 90.0}}}, "values": {"mean_surface_energy_J_per_m2": null, "work_function_eV": [4.84, 5.0], "mean_tensile_surface_stress_averaged_over_directions_N_per_m": 1.2, "outer_atoms_move_out_from_slab_middle_A": [{"O": -0.61}, {"O": 0.18}]}, "ground_state": {"method": "r²SCAN", "program": "dft", "energy_above_hull_meV_per_atom": 161, "magnetic_order": "none"}, "notes_on_the_results": {"notes": ["Relaxed in a learned potential, the crystal would itself distort in this face's cell. That may have lowered the surface energy by up to 0.14 J/m², so it isn't given as a value. The slab's free planes may have distorted too, so its other values are less sure.", "The atoms of so soft a crystal can stay where the learned potential left them, with forces under the limit, so the outer atoms' moves are unsure."]}, "run_times": {"this_property": ["The learned potential PET-OMat, first guess at the structure, which DFT may not use (8 atoms): 10 s on 4 vCPUs (AMD EPYC).", "The learned potential PET-OMat, screening and relaxations of candidate slabs, 3 runs (at most 112 atoms): from 2.0 min (1 face) to 7.3 min (9 faces) on 16 vCPUs, summing to 12 min.", "r²SCAN relaxation in a fixed cell, 4 runs (cell with vacuum): from 64 s (32 atoms, 48 k-points, 6 steps) to 5.5 min (80 atoms, 18 k-points, 7 steps) on 16 vCPUs (AMD EPYC), summing to 13 min.", "r²SCAN single point, 6 runs: from 34 s (8 atoms, 2,232 k-points) to 4.9 min (80 atoms, 36 k-points, cell with vacuum) on 16 vCPUs (AMD EPYC), summing to 15 min.", "r²SCAN single point (8 atoms, 2,268 k-points): 88 s on 4 vCPUs (AMD EPYC).", "Together these used 11 vCPU-hours.", "These runs were for 4 cuts of its faces together."]}}